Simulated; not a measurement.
{"formula": "RbNaAgF6", "space_group": "C2", "property": "band gap", "method": {"name": "HSE06, without phonons or spin–orbit coupling", "program": "dft", "known_error": "We have no test on such magnets, and in our tests on 44 magnetic insulators of 3d metals HSE06 missed the measured gap by 0.7 eV on average."}, "notes": ["The least direct gap is taken within one spin.", "Coordinates of k are in the reciprocal axes of the conventional cell.", "The remaining notes are on the crystal's structure and ground state.", "r²SCAN can choose the wrong magnetic order, or give one to a crystal that really has none."], "caution": "The crystal's structure or ground state is in some doubt; see the notes after the results.", "structure": {"cell": {"a": 5.872, "b": 9.614, "c": 5.929, "beta": 91.28}, "sites": [["Rb", "2a", 0, 0, 0], ["Na", "2b", 0, 0.6758, 0.5], ["Ag", "2b", 0, 0.3322, 0.5], ["F", "4c", 0.1391, 0.4774, 0.6792], ["F", "4c", 0.1545, 0.1926, 0.6795], ["F", "4c", 0.217, 0.821, 0.7092]], "relaxed_in": "r²SCAN", "starting_structure": "a calculated one from the Alexandria database"}, "values": {"band_gap_eV": 2.22, "gap_type": "indirect, but nearly direct", "valence_top_at": "Γ", "conduction_bottom_at": "zone-boundary point k = (0, 1, 0.5)", "least_direct_gap_eV": 2.24, "least_direct_gap_at": "zone-boundary point k = (0, 1, 0.5)", "sizes_of_the_largest_moments_within_atomic_spheres_μB": {"Ag": 0.38, "F": 0.24}}, "ground_state": {"method": "r²SCAN", "program": "dft", "energy_above_hull_meV_per_atom": 30, "band_gap_eV": 0.71, "magnetic_order": "ferromagnetic", "kind_of_order_is_decided_in_this_method": false}, "notes_on_the_results": {"notes": ["Both edges belong to the majority spin.", "The remaining notes are on the crystal's structure and ground state.", "The magnetic order is undecided, since the lowest states are too close to rank with confidence."]}, "run_times": {"this_property": ["HSE06 single point with band energies (9 atoms, 45 k-points, bands at 6 k-points, spin-polarised): 42 s on 16 vCPUs (Intel Xeon)."]}}